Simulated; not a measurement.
{"formula": "Ta2Si", "space_group": "I4/mcm", "property": "pair of antisites", "of": {"defect": "Si and Ta on each other's sites", "charge": 0}, "method": {"name": "r²SCAN supercell, relaxed in a fixed cell", "program": "dft", "known_error": "It wasn't checked against measurement; in seven tests a larger cell changed it by up to 0.34 eV, and may change it by more where the two atoms aren't neighbours or leave their sites."}, "notes": ["Two nearby atoms of unlike elements, from among Si and Ta, were exchanged in a supercell of 48 atoms that repeats every 10.1 Å, and all atoms were relaxed in the fixed cell.", "The values leave out spin–orbit coupling."], "values": {"energy_to_exchange_two_nearby_atoms_eV": 4.94}, "structure": {"cell": {"a": 6.169, "c": 5.048}, "sites": [["Ta", "8h", 0.1636, 0.6636, 0], ["Si", "4a", 0, 0, 0.25]], "relaxed_in": "r²SCAN", "starting_structure": "a calculated one from the Materials Project"}, "ground_state": {"method": "r²SCAN", "program": "dft", "energy_above_hull_meV_per_atom": 0, "magnetic_order": "none"}, "notes_on_the_results": {"notes": ["The pair is Si–Ta (2.63 Å), whose exchange takes 4.94 eV.", "The mean distance to the atoms that were nearest to each site goes from 2.61 to 2.81 Å with Ta on Si's site and from 2.75 to 2.82 Å with Si on Ta's site. The distances that shorten by 0.4 Å or more, to under 3.6 Å, are 1 Si–Ta from 3.23 to 2.54 Å, 1 Si–Ta from 3.26 to 2.79 Å and 1 Si–Ta from 4.36 to 3.57 Å. Besides, 1 Si and 1 Ta move by 0.8 to 0.9 Å.", "A learned potential (PET-OMat) gave DFT its first guess, and found no other low minimum by pushing the atoms around this pair, leaving aside any in which it goes back.", "The remaining notes are on the crystal's structure and ground state.", "Spin–orbit coupling takes the ground state's density of states at the Fermi level from 0.47 to 0.37 per eV per atom."]}, "run_times": {"this_property": ["The learned potential PET-OMat, relaxations of a supercell with an antisite pair (48 atoms, 1 defect position): 23 s on 16 vCPUs (Intel Xeon).", "r²SCAN relaxation in a fixed cell, 2 runs (48 atoms, 3×3×3 k-mesh): 2.5 min (3 steps) and 6.6 min (7 steps) on 16 vCPUs.", "r²SCAN single point, 3 runs (48 atoms): from 3.3 min (3×3×3 k-mesh, spin-polarised) to 4.5 min (192 k-points) on 16 vCPUs, summing to 12 min.", "r²SCAN single point, 2 runs (6 atoms): 4 s (6×6×6 k-mesh) and 14 s (1,536 k-points) on 4 vCPUs (Intel Xeon).", "Together these used 5.7 vCPU-hours.", "Its runs, timed or not, include those on the perfect crystal."]}}